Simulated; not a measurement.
{"formula": "MgCoTeO6", "space_group": "P-31c", "property": "lattice thermal conductivity", "of": {"temperature_K": 600}, "method": {"name": "the phonons' Boltzmann equation with three-phonon, four-phonon and isotope scattering but none by spins, and wave-like tunnelling between branches, on forces from r²SCAN+U", "program": "The DFT code, phono3py 4.13 and FourPhonon 1.3, with our own scripts for the force constants", "known_error": "In our test of r²SCAN near 300 K on 44 crystals that are bonded in three dimensions, it lay typically 13% above single crystals' measured values and 50% above polycrystals', and one in ten was off by a factor of 2. None of those was a metal or a magnet, or held hydrogen."}, "notes": ["The crystal is taken as perfectly ordered, and any mixing of its elements on one kind of site, as in a solid solution, would usually lower the conductivity, and greatly if their masses differ widely.", "The conductivity is a mean over directions, for the perfect lattice as it is at 0 K, whether or not that survives to this temperature.", "The force constants were fitted to the forces in 40 randomly displaced supercells, with Born charges found by perturbation theory with PBEsol+U, on the crystal as relaxed in that, with a U of 3.32 eV on Co.", "The strongest bonds set the cubic forces' share, which says little of a loosely held atom.", "The carriers' medians are weighted by the heat that each mode carries, and that of the free path needn't be the product of the other two. These medians follow whichever modes still carry the heat, so more scattering can raise them.", "Branches are counted from the lowest at each wavevector.", "The phonons' mesh has 405 wavevectors, and a listed mode's share of the heat is that of all its equivalent wavevectors together. The modes nearest Γ also stand for the longer waves that the mesh misses, so their shares, and those of the lowest frequencies, depend on the mesh.", "Tunnelling between branches is in the conductivity, and is left out of the shares of the heat and of the medians.", "The heat capacity and the diffusivity too are the vibrations' alone.", "Wavevectors q are in the reciprocal axes of the conventional cell.", "The values leave out spin–orbit coupling.", "The remaining notes are on the crystal's structure and ground state.", "In our tests on oxides, the gap in r²SCAN with a U missed measured ones by 0.5 eV on average, and was about as often too wide as too narrow.", "r²SCAN+U can choose the wrong magnetic order, or give one to a crystal that really has none."], "structure": {"cell": {"a": 4.929, "c": 9.02}, "sites": [["Mg", "2b", 0, 0, 0], ["Co", "2c", "1/3", "2/3", 0.25], ["Te", "2d", "2/3", "1/3", 0.25], ["O", "12i", 0.0084, 0.3584, 0.1358]], "relaxed_in": "r²SCAN+U (U = 2.3 eV on Co)", "starting_structure": "a calculated one from the Alexandria database"}, "values": {"conductivity_W_per_m_K": 3.9, "conductivity_by_axis_W_per_m_K": {"a": 4.5, "b": 4.5, "c": 2.5}, "isotopically_pure_conductivity_W_per_m_K": 3.9, "conductivity_in_100_nm_grains_W_per_m_K": 3.2, "conductivity_by_axis_within_one_100_nm_grain_W_per_m_K": {"a": 3.8, "b": 3.8, "c": 2.0}, "frequency_below_which_heat_is_carried_in_100_nm_grains_cm-1": {"50%": 101, "90%": 271}, "percent_of_heat_by_the_lowest_three_branches_in_100_nm_grains": 49, "lattice_thermal_diffusivity_mm2_per_s": 1.1, "isochoric_heat_capacity_MJ_per_m3_K": 3.57, "heat_carriers": {"median_free_path_nm": 13, "median_speed_km_per_s": 3.5, "median_lifetime_ps": 3.2, "percent_of_heat_capacity_that_carries_half_the_heat": 0.86}, "frequency_below_which_heat_is_carried_cm-1": {"50%": 90, "90%": 232}, "percent_of_heat_by_frequency_cm-1": {"0 to 50": 19, "50 to 100": 38, "100 to 150": 21, "150 to 200": 12, "200 to 250": 1, "250 to 300": 2, "300 to 350": 2, "350 to 400": 2, "over 400": 4}, "percent_of_heat_by_branch": {"1": 17, "2": 20, "3": 19, "4": 7, "5": 15, "6": 8, "7 to 54": 14}, "modes_that_carry_the_most_heat": [{"branch": 3, "at": "q = (1/9, 0, 0)", "equivalent_wavevectors": 6, "frequency_cm-1": 66, "speed_km_per_s": 7.4, "lifetime_ps": 9.1, "percent_of_heat": 8.9}, {"branch": 2, "at": "q = (1/9, 0, 0)", "equivalent_wavevectors": 6, "frequency_cm-1": 36, "speed_km_per_s": 4.0, "lifetime_ps": 20, "percent_of_heat": 5.7}, {"branch": 1, "at": "q = (1/9, 0, 1/5)", "equivalent_wavevectors": 12, "frequency_cm-1": 42, "speed_km_per_s": 3.5, "lifetime_ps": 14, "percent_of_heat": 5.2}, {"branch": 3, "at": "q = (1/9, 0, 1/5)", "equivalent_wavevectors": 12, "frequency_cm-1": 75, "speed_km_per_s": 6.5, "lifetime_ps": 3.8, "percent_of_heat": 4.8}, {"branch": 3, "at": "q = (0, 0, 1/5)", "equivalent_wavevectors": 2, "frequency_cm-1": 41, "speed_km_per_s": 5.5, "lifetime_ps": 22, "percent_of_heat": 3.5}, {"branch": 2, "at": "q = (1/9, 0, 2/5)", "equivalent_wavevectors": 12, "frequency_cm-1": 62, "speed_km_per_s": 3.4, "lifetime_ps": 10, "percent_of_heat": 2.8}, {"branch": 2, "at": "q = (1/9, 0, 1/5)", "equivalent_wavevectors": 12, "frequency_cm-1": 43, "speed_km_per_s": 3.7, "lifetime_ps": 6.5, "percent_of_heat": 2.6}, {"branch": 4, "at": "q = (1/9, 1/9, 0)", "equivalent_wavevectors": 6, "frequency_cm-1": 111, "speed_km_per_s": 6.7, "lifetime_ps": 3.6, "percent_of_heat": 2.1}], "heat_capacity_weighted_anharmonic_linewidth_percent_of_frequency": 3.4, "cubic_forces_at_classical_thermal_displacements_percent_of_harmonic": 19, "four_phonon_percent_of_heat_carrying_phonons_scattering": 5, "tunnelling_percent_of_conductivity": 12}, "ground_state": {"method": "r²SCAN+U", "program": "dft", "energy_above_hull_meV_per_atom": 46, "magnetic_order": "antiferromagnetic"}, "notes_on_the_results": {"notes": ["The forces are those of the antiferromagnetic state that was calculated, at 0 K. Its spins or orbitals then have less symmetry than the crystal, so the fit averages the force constants over their domains, and misses the harmonic forces by 3.4%. Heat that the spins carry is left out, and so is their scattering of phonons. That scattering would lower the lattice's part, above all where the spins are disordered. In our test at 300 K, MnF₂, MnO and MnTe, and NiO and Fe₂O₃ with a U, came out at 0.7 to 1.4 times their measured conductivities, but Cr₂O₃ at 3.4 times.", "The conductivity would be 5% higher without four-phonon scattering, and unchanged in the relaxation-time approximation.", "Our own correction for the longest sound waves, which phono3py's mesh samples poorly, gives 13% of the conductivity.", "The grains' walls are taken to scatter every phonon. The conductivity in grains includes 0.47 W/(m K) of tunnelling, which was calculated again with the walls' scattering added to the modes' widths. The values by axis within one grain include tunnelling.", "Tunnelling isn't calculated again for the mean values without four-phonon scattering and with one isotope of each element, but is held at 0.47 W/(m K).", "By the fitted force constants, the lowest optical mode at Γ is 87 cm⁻¹, moving the atoms mostly perpendicular to c, with 50% of its kinetic energy on Te, 31% on O and 20% on Co; and the lowest mode of the waves that double the cell, at A, is 59 cm⁻¹, moving the atoms mostly perpendicular to c, with 45% of its kinetic energy on Te, 31% on O and 19% on Co. A mode can be low because its atoms are heavy, so these shares needn't show which atom is held most loosely.", "A separate calculation of its harmonic spectrum, by frozen waves, found no imaginary mode at its own wavevectors."]}, "run_times": {"this_property": ["Drawing of randomly displaced supercells: 3 s on 4 vCPUs (AMD EPYC).", "r²SCAN+U single point, 44 runs (spin-polarised): from 77 s (108 atoms, 8 k-points) to 8.2 min (180 atoms, 9 k-points) on 16 vCPUs, summing to 2.3 h.", "PBEsol+U single point, 2 runs (36 atoms, 24 k-points, spin-polarised): 20 to 27 s each on 4 vCPUs (AMD EPYC).", "PBEsol+U single point, 2 runs (36 atoms, spin-polarised): 28 s (96 k-points) and 32 s (128 k-points) on 16 vCPUs (AMD EPYC).", "PBEsol+U search for the lowest filling of the orbitals (36 atoms, 12 k-points, spin-polarised, light settings): 2.6 min on 4 vCPUs (AMD EPYC).", "PBEsol+U relaxation (36 atoms, 54 k-points, spin-polarised, 6 steps): 26 s on 16 vCPUs (AMD EPYC).", "PBEsol+U single point with band energies, 2 runs (36 atoms, 96 k-points, spin-polarised): 31 s (bands at 24 k-points) and 46 s (bands at 118 k-points) on 16 vCPUs (AMD EPYC).", "PBEsol+U DFPT permittivity and Born charges with their ground state (36 atoms, 96 k-points, further k-points of its own for the field's response, spin-polarised): 4.6 min on 16 vCPUs (AMD EPYC).", "phono3py and FourPhonon, phonon Boltzmann transport with three-phonon scattering and randomly sampled four-phonon processes, after a fit of force constants to given forces (18 atoms, 405 three-phonon q-points): 2.9 min on 16 vCPUs (Intel Xeon).", "Together these used 40 vCPU-hours."]}}